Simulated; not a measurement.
{"film": "amorphous In–Zn oxide (In:Zn = 5:1)", "defect": "one H in an oxygen vacancy", "method": "Plane-wave PAW DFT in VASP 6.6.1, with the potentials In_d, Ga_d_GW, Zn, O and H, at 450 eV, in a periodic amorphous cell of about 72 metal atoms, made self-consistent at the one k-point (¼, ¼, ¼). Each run begins with a rough one in PBEsol, which in a charged cell gives a BRMIX warning, as it starts from neutral atoms. Every run is a single point at a structure that r²SCAN relaxed in our DFT code, in a cell that a learned potential had quenched. A defect's structure is a minimum from a search about one site. It needn't be the lowest there, nor its charge the stable one. The cell has one defect for about 100 O, and a uniform background cancels any charge. Its O are matched to the perfect film's by the least movement, which also names any vacant site, and a distance from the defect is from the nearest of that site and its H. r²SCAN and LAK are meta-GGAs, and HSE06 is a screened hybrid. A shift is a core electron's binding energy, as XPS sees it, less its element's mean in the perfect cell. An initial-state shift has no hole, and is that of the depth of r²SCAN's 1s level, for the metals too. A shift with the hole comes from the cost in total energy of taking an electron from one atom's O 1s, In 3d, Ga 2p or Zn 2p shell and out of the cell, while the valence electrons relax, without spin, and the atoms and the other core electrons are held. That cost less the 1s level's depth is set against its mean over eight O, or two atoms of that metal, drawn at random from the perfect cell, and the difference is added to the initial-state shift. A defect's cell is aligned with the perfect one on the levels of the half of the atoms that lie furthest from the defect. The atoms described are any hydroxyl's O, the nearest metal to any H on metal and, where electrons are trapped, the nearby metal or pair of metals whose spheres gain most s electrons in r²SCAN. Beside an H, those must also match the metals that hold the electrons in our DFT code. If that leaves no O or no metal, the most changed one is added, which is that within 4 Å whose 1s level the defect moves most, up or down. In, Ga and Zn count as bonded to O within 2.65, 2.35 and 2.5 Å, and to H within 2.45, 2.2 and 2.25, and H to O within 1.3.", "film's_making": "The film is modelled by 7 cubic, periodic and stoichiometric cells of 174 atoms, with no surface and no hydrogen of their own. A learned potential cooled each from a melt, at 30 K/ps from 1,900 to 700 K, at no pressure. Most compositions were cooled more slowly, but those like this one then tend to crystallise. 1 more of this film's cells was dropped for beginning to crystallise. r²SCAN relaxed the cells to zero pressure, though a cube keeps a shear stress of about 1 GPa, and aged them: it put a vacancy (neutral, and +2) or a proton at each O, or a hydride beside each metal atom, relaxed, undid that and relaxed again, and kept any form that was over 0.04 eV lower with no O–O or metal–metal bond. A wider search can still find lower ones. A sputtered or ALD film isn't made so, and its structure may differ.", "known_errors": "An initial-state shift can have the wrong sign beside a defect: in our first 450 or so defects, r²SCAN's hole added 0.4 to 1.0 eV at a hydroxyl, and took 0.3 to 1.0 eV from a metal with trapped electrons, 0.2 ± 0.1 from a hydride's metal and 0.1 ± 0.2 from an O beside a vacancy. Beside a charged defect that was alone, with no free carriers, the shifts would be roughly 0.2 eV higher for each positive charge and lower for each negative one, which can be 100% of them, and that isn't added. The few drawn atoms leave the zero of the shifts with a hole unsure by about 0.04 eV, or 8% of a shift of 0.5 eV. In five defects' cells, a cutoff of 600 eV or four k-points moved r²SCAN's shifts by at most 0.01 eV, or 2% of their mean size. Between gases, such shifts were within about 5% of those of PySCF with all electrons, though each metal had only two or three gases. No larger cell was tried, and no second code has repeated a film.", "lab_check": "Against hydroxyls' measured O 1s shifts in eight crystalline hydroxides and oxyhydroxides, r²SCAN's were 14% (0.16 eV) off on average, mostly too small, which passes our bar of 25%. LAK's and HSE06's were 12% off. In amorphous InGaZnO₄, ZnGa₂O₄ and ZnAl₂O₄, seven separations of O 1s from a metal's line, less the same in that metal's own oxide, were 92% (0.23 eV) off in r²SCAN, which misses that bar, though the sources themselves scatter by 0.1 to 0.3 eV. The shifts of metal–metal bonds in GaSe and InSe had the right sign and were 33% too small, but are too few for a test. No shift at a vacancy or a hydride was checked.", "series": "XPS shifts: single H atoms in oxygen vacancies in amorphous In–Zn oxide (In:Zn = 5:1)", "cell": {"name": "cell 2, site 81", "atoms_with_no_defect": "In60 Zn12 O102", "side_Å": 13.31, "film's_density_g/cm³": 6.63}, "charge": "+1", "hydrogen_is": "H on metal", "metals_about_the_vacant_site_in_the_perfect_film": "In4", "atoms_within_4_Å_of_the_defect_or_described_below,_by_their_numbers_in_this_cell,_xyz_in_Å": "the vacant site: -1.28 3.91 0.23; H 173: 0.00 0.00 0.00; O 157: -2.64 4.71 -0.47; In 57: -1.31 0.93 0.99; In 30: 0.33 0.35 -1.92; In 4: 0.04 -1.92 0.56; In 41: -1.27 5.88 1.12; O 151: -0.87 2.05 -0.87; In 17: -1.57 3.72 -2.00; O 92: 0.28 -1.76 -1.58; In 45: 0.95 2.84 -0.10; O 98: -1.28 -0.97 1.95; O 152: 2.05 1.25 -1.00; O 85: 1.88 -1.24 1.40; In 40: -3.83 3.56 1.03; O 110: -2.50 2.21 2.12; O 134: 0.28 2.18 1.80; O 104: -2.69 4.92 2.45; Zn 67: -1.14 3.29 3.04; O 144: 0.71 4.14 -1.87; O 121: 0.29 6.34 -0.10; O 78: -0.20 5.00 2.98; O 131: -3.20 0.24 0.23; In 11: 3.30 0.26 0.52; O 168: -1.98 -2.76 -0.06; O 147: -2.99 -6.04 0.73; O 113: 2.52 4.03 0.44; O 96: -3.19 2.53 -2.80; In 24: -1.77 -2.61 -2.25; O 119: -0.32 1.15 -3.69; O 140: -2.60 -0.30 -2.88; In 10: -3.44 -1.66 0.98; O 162: -4.94 2.64 -0.74; In 58: 2.40 -2.24 -2.27", "atoms": [{"line": "O 1s of atom 157", "is": "the most changed O within 4 Å", "neighbours_(and_how_many_O_each_metal_has)": "In at 2.12 Å (5 O), In at 2.23 Å (6 O), In at 2.40 Å (6 O), In at 2.43 Å (6 O)", "from_the_defect_Å": 1.73, "in_the_perfect_film": "In at 2.10 Å (6 O), In at 2.14 Å (6 O), In at 2.15 Å (5 O), In at 2.26 Å (6 O)", "moved_from_there_Å": 1.0, "initial-state_shift_in_r²SCAN_eV": 0.37, "of_which_the_change_from_the_perfect_film_eV": 0.51, "shift_with_the_hole_eV": {"r²SCAN": 0.1, "LAK": 0.12, "HSE06": 0.1}}, {"line": "In 3d of atom 57", "is": "the nearest metal to an H on metal", "neighbours": "O at 2.08, 2.13, 2.15, 2.18 and 2.21 Å; H at 1.89 Å; nearest metal Zn at 3.13 Å", "from_the_defect_Å": 1.89, "in_the_perfect_film": "O at 2.06, 2.09, 2.10, 2.14 and 2.16 Å; nearest metal Zn at 3.06 Å", "moved_from_there_Å": 0.15, "initial-state_shift_in_r²SCAN_eV": -0.15, "of_which_the_change_from_the_perfect_film_eV": -0.02, "shift_with_the_hole_eV": {"r²SCAN": -0.24, "LAK": -0.28, "HSE06": -0.25}}], "other_atoms_within_4_Å": {"columns": "the atom (and its neighbours), its distance from the defect in Å, its initial-state shift in r²SCAN, and the change in that from the perfect film, in eV", "rows": ["In 30 (5 O and 1 H, was 5 O) 1.98 0.51 0.49", "In 4 (5 O and 1 H, was 5 O) 2.00 0.08 -0.04", "In 41 (6 O) 2.16 0.17 0.33", "O 151 (In4, was In3) 2.20 0.33 0.25", "In 17 (5 O) 2.26 0.09 -0.03", "O 92 (In4) 2.39 0.31 -0.32", "In 45 (5 O, was 6 O) 2.50 0.15 0.27", "O 98 (In4, was In3) 2.53 -0.23 -0.24", "O 152 (In3Zn) 2.61 0.47 0.17", "O 85 (In3Zn) 2.65 0.11 -0.08", "In 40 (6 O) 2.69 0.38 -0.20", "O 110 (In3Zn) 2.81 0.45 0.07", "O 134 (In3Zn) 2.81 0.13 0.16", "O 104 (In3Zn) 2.82 -0.14 0.15", "Zn 67 (5 O) 2.87 0.24 0.04", "O 144 (In3Zn) 2.91 0.00 0.02", "O 121 (In3) 2.91 -0.54 0.01", "O 78 (In3Zn) 3.14 0.03 0.06", "O 131 (In3) 3.21 -0.05 0.01", "In 11 (6 O) 3.35 -0.07 -0.07", "O 168 (In4) 3.40 -0.01 -0.07", "O 147 (In4) 3.80 0.17 -0.03", "O 113 (In3) 3.81 0.05 0.06", "O 96 (In4) 3.84 0.20 0.12", "In 24 (6 O) 3.87 -0.06 -0.17", "O 119 (In3Zn) 3.88 0.20 0.05", "O 140 (In3Zn) 3.89 -0.53 -0.03", "In 10 (6 O, was 5 O) 3.95 0.15 -0.10", "O 162 (In4) 3.99 0.42 0.14", "In 58 (6 O) 3.99 0.00 -0.15"]}, "initial-state_shifts_in_r²SCAN_of_the_cell's_101_O": {"mean_change_from_the_perfect_film_of_the_20_within_4_Å_eV": 0.05, "greatest_eV": {"here": 0.61, "at_the_same_sites_in_the_perfect_film": 0.62}, "number_over_+0.8_eV": {"here": 0, "at_the_same_sites_in_the_perfect_film": 0}}, "rough_addition_to_the_shifts_beside_the_defect_if_it_were_alone,_with_no_background_or_free_carriers,_as_a_point_charge_in_the_film's_calculated_static_permittivity_eV": 0.17, "mean_seconds_for_one_hole_on_16_vCPUs,_with_the_last_two_starting_from_r²SCAN's_orbitals": {"the start in PBEsol": 262, "r²SCAN": 368, "LAK": 594, "HSE06": 2988}, "run_times": ["r²SCAN ground state, with core levels and field gradients, in VASP, 2 runs (174 atoms): 447 to 627 s each on 16 vCPUs (AMD EPYC).", "single points with a core hole in r²SCAN, then LAK, then HSE06, in VASP, 2 runs (174 atoms): 3,706 to 4,718 s each on 16 vCPUs (AMD EPYC).", "LAK ground state, with core levels and field gradients, in VASP (174 atoms): 1,077 s on 16 vCPUs (AMD EPYC).", "HSE06 ground state, with core levels and field gradients, in VASP (174 atoms): 2,765 s on 16 vCPUs (Intel Xeon)."]}